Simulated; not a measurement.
{"material": "amorphous Ge₂₄Sb₈S₅₀Te₁₈", "nominal_atomic_percent": {"Ge": 24.0, "S": 50.0, "Sb": 8.0, "Te": 18.0}, "how_its_cells_were_made": "A learned potential (a NEP) cooled 6 melts of about 100 atoms (starting temperature 1200 K) at 0.7 K/ps, under 0.3 GPa, and another, PET-MAD, annealed them. VASP, in r²SCAN+rVV10 without spin, then relaxed each glass's atoms and volume at 0 K. The melts were cooled under a load, which was chosen to bring six trial glasses near their measured densities. So fast a quench leaves more disorder than a real glass has, and the composition may really crystallise or unmix.", "cell": "Number 4 of 6. One cell's values scatter about the glass's.", "atoms_in_the_cell": {"Ge": 24, "S": 50, "Sb": 8, "Te": 18}, "structure": {"method": "A learned potential's quench, last relaxed in r²SCAN+rVV10 by our DFT code.", "cubic_cell_side_angstrom": 14.458, "positions_angstrom": {"Ge": [[7.77, 11.91, 2.73], [13.9, 10.57, 1.51], [13.71, 12.45, 7.2], [9.74, 2.49, 3.46], [2.37, 9.14, 2.97], [13.81, 7.51, 10.9], [9.15, 8.73, 1.95], [4.89, 11.49, 9.31], [8.09, 12.5, 8.46], [1.48, 1.96, 12.78], [6.09, 11.77, 5.72], [0.85, 1.03, 6.65], [3.39, 6.55, 3.88], [12.51, 2.96, 5.61], [7.17, 7.44, 13.86], [2.37, 12.42, 2.03], [1.2, 3.98, 4.72], [11.81, 8.39, 3.14], [7.41, 0.01, 3.95], [4.05, 13.11, 13.48], [6.51, 10.01, 12.15], [13.04, 6.37, 5.66], [1.87, 1.81, 9.89], [10.97, 12.75, 8.3]], "S": [[3.11, 14.28, 2.95], [0.97, 8.97, 1.25], [0.61, 10.75, 7.72], [0.0, 1.56, 11.13], [5.92, 13.99, 5.55], [11.47, 4.84, 6.27], [7.64, 2.19, 4.2], [1.97, 7.99, 4.84], [13.63, 6.88, 13.01], [0.22, 13.66, 5.55], [13.78, 3.19, 3.81], [8.73, 10.76, 1.1], [5.02, 5.64, 5.06], [7.83, 10.99, 6.87], [2.61, 11.14, 3.85], [10.98, 1.46, 5.04], [4.1, 7.91, 2.26], [7.57, 7.22, 1.61], [13.34, 5.84, 9.49], [0.17, 12.65, 1.79], [9.9, 1.72, 1.39], [3.32, 1.47, 11.58], [12.94, 13.47, 9.06], [2.02, 0.2, 8.36], [6.72, 13.72, 1.94], [1.36, 8.43, 10.48], [9.71, 11.45, 9.64], [9.78, 8.6, 4.09], [12.67, 4.19, 0.67], [6.31, 10.6, 3.82], [1.29, 0.43, 14.36], [12.24, 9.01, 10.3], [12.51, 8.27, 6.62], [4.45, 6.24, 8.68], [2.07, 3.87, 9.22], [9.15, 13.06, 4.09], [6.01, 9.66, 9.97], [1.34, 4.01, 13.55], [2.28, 4.84, 2.94], [2.36, 2.19, 5.44], [3.58, 11.41, 0.5], [6.23, 13.31, 9.31], [11.09, 8.07, 1.02], [13.1, 6.62, 3.45], [13.55, 2.17, 7.42], [9.36, 14.25, 7.86], [10.07, 4.64, 3.12], [11.73, 11.74, 6.46], [12.78, 10.35, 3.44], [5.32, 8.65, 13.49]], "Sb": [[0.47, 10.69, 10.17], [2.3, 1.79, 1.71], [11.45, 7.26, 8.68], [13.41, 4.41, 12.8], [10.21, 4.09, 0.69], [5.35, 7.46, 6.71], [4.34, 3.81, 8.07], [7.36, 6.19, 9.64]], "Te": [[3.89, 11.18, 6.94], [10.59, 3.19, 10.85], [6.61, 12.41, 12.93], [4.65, 4.91, 0.3], [5.81, 2.55, 10.09], [6.77, 5.04, 12.93], [0.76, 5.49, 6.71], [12.34, 0.24, 14.01], [12.47, 10.53, 13.79], [8.85, 8.8, 12.4], [8.74, 1.78, 12.38], [13.64, 12.71, 12.64], [8.15, 7.12, 7.05], [2.93, 12.17, 10.9], [10.3, 14.04, 12.25], [4.97, 2.23, 0.91], [9.79, 5.8, 11.28], [7.6, 3.76, 8.32]]}}, "density": {"method": "The volume that VASP's r²SCAN+rVV10 gave after the learned potential's quench.", "known_error": "It was about 4% under the measured density in 32 chalcogenide glasses and films.", "g_per_cm3": 3.64}, "thermal_conductivity": {"method": "Calculated by the harmonic theory of Allen and Feldman, in r²SCAN+rVV10 without spin, by our plane-wave PAW DFT code. That relaxed the cell's atoms again at its volume, to 0.003 eV/Å, and found its force constants by perturbation theory, at 300 eV and Γ. They were interpolated to 4×4×4 wavevectors, with the long-ranged forces of the Born charges. A mode's diffusivity sums its couplings to the others by the heat flux, and we gave that sum's delta function a Gaussian's standard deviation of 0.5 meV, which is four spacings of the lower half of the modes. The modes have Bose–Einstein statistics, and the structure is frozen at every temperature. Anharmonicity, the long free paths of sound waves, any electrons' heat and a film's interfaces are left out.", "known_error": "It usually reads low, and it failed its check on changes. For about 35 chalcogenide glasses and films at room temperature, it gave a median of about 0.75 of the measured value, and 0.6 to 1.15 for eight in ten. Most bulk selenides read about 0.7, as did Ge₂Sb₂Te₅, the best-measured film, while one laboratory's films and two Te-rich glasses mostly read high. It followed the changes among bulk Ge–Ga–Se glasses, but among like tellurides it did worse than assuming none. Other temperatures are unchecked, and many such glasses soften or crystallise below 600 K.", "at_300_k_w_per_m_k": 0.157, "along_x_y_and_z_at_300_k_w_per_m_k": [0.15, 0.172, 0.149], "by_temperature_w_per_m_k": {"100 K": 0.134, "150 K": 0.146, "200 K": 0.152, "250 K": 0.155, "300 K": 0.157, "400 K": 0.16, "500 K": 0.161, "600 K": 0.161}}, "dielectric_response": {"method": "Perturbation theory in r²SCAN+rVV10 by our DFT code, on one shifted k-point, with the ions' part from the harmonic modes at Γ. One soft mode can dominate that part in a cell.", "known_error": "These weren't checked against measurements, and defect levels in a quenched cell's gap can inflate them. In 99 chalcogenide cells the electronic constant was a median 6% above that of a method in VASP, and the static one 9%.", "electronic_dielectric_constant": 6.33, "static_dielectric_constant": 9.91, "mean_born_charges_e": {"Ge": 2.6, "S": -1.51, "Sb": 2.62, "Te": -0.43}}, "run_times": ["r²SCAN+rVV10 relaxation, perturbation theory with a field and Allen–Feldman sums in our DFT code (100 atoms): 853 s on 16 vCPUs (AMD EPYC)."]}